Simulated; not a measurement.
{"formula": "PdPt4Zn2", "space_group": "R-3m", "property": "orbital make-up of the electronic states", "method": {"name": "r²SCAN, with Löwdin's projections of the states", "program": "our DFT code", "known_error": "In our tests on 61 crystals, our DFT code and VASP agreed within 0.05 eV on a centre and 1 point on a share nine times in ten, but another choice of orbitals often changes a share by 10 to 60% of itself, and typically moves a centre by 0.1 eV, or by 0.3 for an early metal's d and 0.7 for a metal's p."}, "notes": ["Our DFT code projects the states on free atoms' orbitals, made orthogonal by Löwdin's method, and our own script averages over energy, so counts and shares are approximate.", "A shell's centre is the mean energy of the middle 80% of its filled states, over all its element's atoms, and its marks are the means around their 10% and 90% points. Its count includes its share of the bonds, so a formally empty shell has one too.", "In our tests against measurement (in arXiv:1505.05245 and arXiv:2007.11150), r²SCAN put the d states of Zn and Cd 1.6 to 3.2 eV too high.", "Energies are from the Fermi level, and states are counted down to −12 eV, or −17 for Zn 3d. A shell may have gaps between its marks, so its centre is a mean and needn't be a level. Weight in a distant band can pull a mark far out, and the centre too.", "Densities of states are of both spins, and are converged to about 5%, except beside narrow peaks and in dips. Those at the Fermi level are averaged over about 0.1 eV, so beside a steep edge they take in its tail.", "The rest of the states lies in shells that aren't named, such as most elements' outer s, or in no orbital, as between the atoms. Most metals' empty p shells aren't projected on, so their neighbours' counts and shares take in part of that weight.", "These states are calculated without spin–orbit coupling, which would split Pt 5d."], "structure": {"cell": {"a": 2.783, "c": 46.043}, "sites": [["Pd", "3a", 0, 0, 0], ["Pt", "6c", 0, 0, 0.1933], ["Pt", "6c", 0, 0, 0.384], ["Zn", "6c", 0, 0, 0.0954]], "relaxed_in": "r²SCAN", "starting_structure": "a calculated one from the Alexandria database"}, "values": {"filled_shells": {"Pd 4d": {"electrons_per_atom": 9.4, "centre_eV": -2.31, "lower_mark_eV": -4.7, "upper_mark_eV": -0.4}, "Pt 5d": {"electrons_per_atom": 9.1, "centre_eV": -3.32, "lower_mark_eV": -5.9, "upper_mark_eV": -1.0}, "Zn 3d": {"electrons_per_atom": 10.0, "centre_eV": -7.5, "lower_mark_eV": -8.0, "upper_mark_eV": -6.3}}, "states_at_the_fermi_level_per_eV_per_atom": 0.58, "mean_states_per_eV_per_atom_in_ranges_from_the_fermi_level": {"−1.5 to 0 eV": 1.05, "−0.3 to 0 eV": 0.81, "0 to 0.3 eV": 0.45, "0 to 1.5 eV": 0.37}, "shares_at_the_fermi_level_percent": {"Pt 5d": 59, "Pd 4d": 25, "the rest": 15}, "states_at_the_fermi_level_per_eV_per_atom_of_its_element": {"Pd 4d": 1.03, "Pt 5d": 0.6, "Zn 3d": 0.007}}, "ground_state": {"method": "r²SCAN", "program": "our DFT code", "energy_above_hull_meV_per_atom": 62, "magnetic_order": "none"}, "notes_on_the_results": {"notes": ["Within 1.5 eV of the Fermi level the density of states, per eV and atom and averaged over about 0.1 eV, is highest (1.48) at −0.95 eV. Within 1.5 eV of the Fermi level it is lowest (0.33) at the upper end of that range."]}, "run_times": {"this_property": ["Our DFT code, r²SCAN single point with density of states (7 atoms, 15×15×15 k-mesh, 27×27×27 k-mesh for the density of states): 53 s on 16 vCPUs (AMD EPYC)."]}}